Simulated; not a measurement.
{"formula": "Sr4Al6O12(SO4)", "space_group": "I-43m", "property": "spin–orbit splittings at the band edges", "method": {"name": "r²SCAN with spin–orbit coupling", "program": "dft", "known_error": "In our tests on 11 semiconductors with no atom heavier than tellurium, r²SCAN's split-off energies were typically 5% under the measured ones (in Carrier and Wei, arXiv:cond-mat/0403409), while its gaps are usually too narrow, and its spin splittings have had only one test against measurement (Sakano et al., arXiv:1205.3005)."}, "notes": ["The bands, and so the gap, were made self-consistent with spin–orbit coupling, with no atom moved.", "Coordinates of k are in the reciprocal axes of the conventional cell.", "The remaining notes are on the crystal's structure and ground state.", "A real form can lie above another if it is made at high pressure or temperature. DFT can also misrank two forms, as r²SCAN puts rutile above anatase, and hcp Co above bcc.", "The gap in r²SCAN is typically 20 to 30% too narrow, by our tests."], "caution": "The crystal's structure or ground state is in some doubt; see the notes after the results.", "structure": {"cell": {"a": 9.331}, "sites": [["Sr", "8c", 0.1966, 0.1966, 0.1966], ["Al", "12d", 0.25, 0.5, 0], ["S", "2a", 0, 0, 0], ["O", "8c", 0.4081, 0.4081, 0.4081], ["O", "24g", 0.153, 0.153, 0.454]], "relaxed_in": "r²SCAN", "starting_structure": "a calculated one from the Open Quantum Materials Database"}, "values": {"r²SCAN_gap_without_the_coupling_eV": 5.06, "r²SCAN_gap_with_the_coupling_eV": 5.06, "valence_top_at": "near k = (0.5, 0, 0)", "conduction_bottom_at": "Γ", "valence_spin_splitting_meV": 0, "conduction_spin_splitting_meV": 0, "conduction_spin_splitting_coefficient_α_eV_Å": "under 0.05"}, "ground_state": {"method": "r²SCAN", "program": "dft", "energy_above_hull_meV_per_atom": 23, "magnetic_order": "none"}, "notes_on_the_results": {"notes": ["Without the coupling, neither edge is a threefold level that lies clear of the other bands, so no split-off energy is given.", "Spins at the valence edge: the band's two branches lie within 1 meV of each other. The edge is a valley away from the k-points at which time reversal makes them meet, so it has no linear coefficient.", "Spins at the conduction edge: the band's two branches lie within 1 meV of each other. Near Γ they have no splitting that is linear in k, or one with a coefficient under 0.05 eV Å.", "The remaining notes are on the crystal's structure and ground state.", "The crystal lies 23 meV per atom above another structure of this formula, in space group Aem2."]}, "run_times": {"this_property": ["r²SCAN+SOC single point with band energies (27 atoms, 3×3×3 k-mesh, with a search for the band edges over many further k-points): 65 s on 16 vCPUs (AMD EPYC)."]}}